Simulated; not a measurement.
{"formula": "K2CoS2", "space_group": "Ibam", "property": "electronic permittivity and Born charges", "method": {"name": "HSE06 perturbation theory, with the ions held, on the structure from r²SCAN+rVV10, in its magnetic order", "program": "dft", "known_error": "In our tests of HSE06 on 15 magnetic insulators, beside four in which it gave no value or didn't finish, the electronic permittivity was typically 6% from the measured one, and no crystal's mean error was much over 10%, except in two compounds of Eu, whose values were 20 and 51% too high."}, "notes": ["The indices and the reflectance, at normal incidence, hold well below the gap and above the vibrations, and the polarisability is by Clausius and Mossotti's relation. A single permittivity is a mean over directions, and the single index and the reflectance follow from the mean electronic permittivity. The principal indices are listed lowest first, and the birefringence is their spread.", "Tensors have x along a and y in the plane of a and b, and a Born tensor is that of the atom at its site's listed position, with a row for each direction of the field.", "The structure's stability wasn't tested in HSE06.", "The remaining notes are on the crystal's structure and ground state.", "Without a U, the gap in r²SCAN+rVV10 of a compound with moments on an open d shell can be several times too narrow.", "r²SCAN+rVV10 can choose the wrong magnetic order, or give one to a crystal that really has none."], "values": {"electronic_permittivity": 3.77, "refractive_index": 1.94, "principal_refractive_indices": [1.854, 1.859, 2.105], "birefringence": 0.251, "reflectance_below_the_gap": 0.103, "electronic_polarisability_Å3_per_formula_unit": 14.4, "electronic_permittivity_tensor": [[3.46, 0, 0], [0, 3.44, 0], [0, 0, 4.43]], "born_charges_e": [{"site": "K", "mean": 1.13, "tensor": [[1.18, 0.21, 0], [0.09, 1.16, 0], [0, 0, 1.06]]}, {"site": "Co", "mean": 1.48, "tensor": [[1.03, 0, 0], [0, 1.04, 0], [0, 0, 2.38]]}, {"site": "S", "mean": -1.88, "tensor": [[-1.7, -0.47, 0], [-0.46, -1.68, 0], [0, 0, -2.25]]}]}, "structure": {"cell": {"a": 6.642, "b": 12.521, "c": 6.029}, "sites": [["K", "8j", 0.1629, 0.3533, 0], ["Co", "4a", 0, 0, 0.25], ["S", "8j", 0.184, 0.1008, 0]], "relaxed_in": "r²SCAN+rVV10", "starting_structure": "a calculated one from the Materials Project"}, "ground_state": {"method": "r²SCAN+rVV10", "program": "dft", "energy_above_hull_meV_per_atom": 0, "magnetic_order": "antiferromagnetic"}, "run_times": {"this_property": ["HSE06 single point (10 atoms, 16 k-points, spin-polarised): 18 s on 16 vCPUs (Intel Xeon).", "HSE06 DFPT permittivity and Born charges with their ground state (10 atoms, 16 k-points, further k-points of its own for the field's response, spin-polarised): 3.5 min on 32 vCPUs (Intel Xeon).", "Together these used 1.9 vCPU-hours."]}}